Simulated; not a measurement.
{"formula": "Ag2GeTe2S", "space_group": "Cmc2_1", "property": "point defect", "of": {"defect": "interstitial H"}, "method": {"name": "HSE06 supercell at one k-point, with the atoms held where r²SCAN+rVV10 left them after a search in PBEsol, and corrected for its size", "program": "VASP 6.6.1, with our DFT code for the band gap and the permittivities, and pydefect 0.10.1 for the correction", "known_error": "Hydrogen's levels were 0.09 eV from measured ones on average in eight semiconductors."}, "notes": ["Only its likeliest places were calculated, so a lower one may have been missed. Only the nearest neighbours are listed, so longer bonds may be left out.", "The remaining notes are on the crystal's structure and ground state.", "r²SCAN+rVV10 puts Cu's and Ag's filled d levels too high, so such a compound's gap is typically 0.6 to 1.1 eV too narrow, and can close."], "caution": "Some of these results are doubtful; see the notes after them.", "values": {"host_band_gap_eV": 0.68, "stable_charges": [1, -1], "transition_levels": [{"charges": "+1/-1", "above_valence_band_eV": 0.29, "below_conduction_band_eV": 0.39}]}, "structure": {"cell": {"a": 13.102, "b": 7.352, "c": 6.824}, "sites": [["Ag", "8b", 0.1386, 0.1679, 0], ["Ge", "4a", 0, 0.355, 0.4977], ["Te", "8b", 0.1633, 0.1932, 0.3988], ["S", "4a", 0, 0.3616, 0.8517]], "relaxed_in": "r²SCAN+rVV10", "starting_structure": "a calculated one from the Alexandria database"}, "ground_state": {"method": "r²SCAN+rVV10", "program": "our DFT code", "energy_above_hull_meV_per_atom": 59, "magnetic_order": "none"}, "notes_on_the_results": {"notes": ["Charges from +1 to −1 were calculated, in a supercell of 48 atoms whose images lie 10.0 Å apart. There, at one mean-value k-point, away from Γ, VASP relaxed 13 defect structures with PBEsol, and then, with r²SCAN+rVV10, the best at each charge that the defect held. A relaxation stops, often at its first step in the second functional, once it is predicted to gain under 4 meV more in the first or 8 meV in the second, and that gain is counted. One that runs out of steps may have up to 50 meV left. The size correction (after Kumagai and Oba) uses a static permittivity of 12.4 to 16.2 by axis, from our DFT code's perturbation theory with r²SCAN. That functional gives this crystal a direct gap of only 0.48 eV, so the permittivity is a rough one, from a coarse k-mesh that avoids the points of high symmetry.", "VASP then ran HSE06 on three of the defect's structures and on the perfect cell, with the atoms held. Those are the states that were stable in r²SCAN or might become so, and the hybrid hasn't tested any other charge. The valence-band top is the perfect cell's highest level, moved by r²SCAN's step from its k-point to the true top, and the gap of 0.7 eV is HSE06's by our DFT code. These values leave out spin–orbit coupling, which narrows the ground state's gap by 0.03 eV.", "As the Fermi level rises through the gap, the defect's charge goes from +1 to −1. (+1/−1) lies 0.29 eV above the valence-band top and 0.39 eV below the conduction-band bottom. It takes more than one electron at once (negative U), and there the charge 0 lies 0.21 eV higher.", "Counting from the valence-band top, the study from r²SCAN+rVV10's energies, in the same gap, has (+1/−1) at 0.27 eV.", "At a charge of +1, it has 1 Te at 1.75 Å and 1 Ag at 1.98 Å. At a charge of −1, it has 1 Ge at 1.58 Å."]}, "run_times": {"this_property": ["Our DFT code, r²SCAN single point, 2 runs (12 atoms): 17 s (36 k-points) and 28 s (120 k-points) on 4 vCPUs (AMD EPYC).", "Our DFT code, r²SCAN single point with band energies, 2 runs (12 atoms, 72 k-points): 29 s (bands at 22 k-points) and 3.0 min (bands at 86 k-points) on 4 vCPUs (AMD EPYC).", "Our DFT code, HSE06 single point with band energies, 2 runs (12 atoms, 48 k-points): 3.8 min (bands at 4 k-points) and 3.8 min (bands at 5 k-points) on 16 vCPUs (AMD EPYC).", "Our DFT code, HSE06 single point (12 atoms, 48 k-points): 2.4 min on 16 vCPUs (AMD EPYC).", "Our DFT code, r²SCAN single point with band energies (12 atoms, 64 k-points, bands at 4 k-points): 19 s on 4 vCPUs (AMD EPYC).", "Our DFT code, r²SCAN DFPT permittivity and Born charges with their ground state (12 atoms, 36 k-points): 4.6 min on 16 vCPUs (AMD EPYC).", "Our DFT code, r²SCAN DFPT Γ-point phonons with their ground state (12 atoms, 36 k-points): 36 min on 16 vCPUs (AMD EPYC).", "pydefect, finite-size charge corrections, 15 runs: 2 to 3 s each on 4 vCPUs, summing to 40 s.", "Its runs, timed or not, include those on the perfect crystal, and the semilocal search for the defect's structures."]}}